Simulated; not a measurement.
{"formula": "CsSrMn2Br8", "space_group": "P-3", "property": "orbital make-up of the electronic states", "method": {"name": "r²SCAN+U+rVV10 (U = 1.7 eV on Mn), with Löwdin's projections of the states", "program": "our DFT code", "known_error": "In our tests on eleven compounds of Cr to Ni, VASP's U, which acts on other orbitals than our DFT code's, gave the d states 1 to 9 points more of the valence edge, in one made the lowest empty state another band's, and moved the d states' centre up by up to 0.4 eV and the anion's p down by up to 0.6 in the five where those were compared, while another choice of orbitals often changes a share by 10 to 60% of itself."}, "notes": ["Our DFT code projects the states on free atoms' orbitals, made orthogonal by Löwdin's method, and our own script averages over energy, so counts and shares are approximate.", "A shell's centre is the mean energy of the middle 80% of its filled states, over all its element's atoms, and its marks are the means around their 10% and 90% points. Its count includes its share of the bonds, so a formally empty shell has one too.", "Energies are from the Fermi level, and states are counted down to −12 eV, or −17 for Cs 5p and Br 4p. A shell may have gaps between its marks, so its centre is a mean and needn't be a level. Weight in a distant band can pull a mark far out, and the centre too.", "The U lowers the filled states of the shell that it acts on and raises the empty ones, so these figures depend on its size.", "Densities of states are of both spins, and are converged to about 5%, except beside narrow peaks and in dips. Those at the Fermi level are averaged over about 0.1 eV, so beside a steep edge they take in its tail.", "The empty d shell of Cs isn't projected on, though those of Ca, Sr and Ba are. So the other atoms' figures take in part of that weight, and can read up to about a fifth higher than they would beside one of those three.", "The rest of the states lies in shells that aren't named, such as most elements' outer s, or in no orbital, as between the atoms. Most metals' empty p shells aren't projected on, so their neighbours' counts and shares take in part of that weight.", "The empty d shell of Sr is projected on for the shares, and not for the counts.", "The d shell of Sr is wide enough to take in part of the neighbours' states, so its weight at the Fermi level can be too high.", "These states are calculated without spin–orbit coupling, which would split Br 4p and Cs 5p.", "The remaining notes are on the crystal's structure and ground state.", "r²SCAN+U+rVV10 can choose the wrong magnetic order, or give one to a crystal that really has none."], "caution": "The crystal's structure or ground state is in some doubt; see the notes after the results.", "values": {"filled_shells": {"Cs 5p": {"electrons_per_atom": 6.0, "centre_eV": -6.84, "lower_mark_eV": -6.9, "upper_mark_eV": -6.8}, "Mn 3d": {"electrons_per_atom": 5.2, "centre_eV": -3.06, "lower_mark_eV": -3.8, "upper_mark_eV": -0.7}, "Br 4p": {"electrons_per_atom": 5.6, "centre_eV": -1.56, "lower_mark_eV": -3.1, "upper_mark_eV": -0.5}}, "states_at_the_fermi_level_per_eV_per_atom": 0.79, "mean_states_per_eV_per_atom_in_ranges_from_the_fermi_level": {"−1.5 to 0 eV": 1.45, "−0.3 to 0 eV": 0.83, "0 to 0.3 eV": 0.27, "0 to 1.5 eV": 0.054}, "shares_at_the_fermi_level_percent": {"Br 4p": 83, "Mn 3d": 15, "Sr 4d": 1, "the rest": 1}, "states_at_the_fermi_level_per_eV_per_atom_of_its_element": {"Sr 4d": 0.07, "Mn 3d": 0.72, "Br 4p": 0.98}}, "structure": {"cell": {"a": 6.853, "c": 10.169}, "sites": [["Cs", "1a", 0, 0, 0], ["Sr", "1b", 0, 0, 0.5], ["Mn", "2d", "1/3", "2/3", 0.2383], ["Br", "2d", "1/3", "2/3", -0.0021], ["Br", "6g", 0.0194, 0.3523, 0.6867]], "relaxed_in": "r²SCAN+U+rVV10 (U = 1.7 eV on Mn)", "starting_structure": "a calculated one from the Alexandria database"}, "ground_state": {"method": "r²SCAN+U+rVV10", "program": "our DFT code", "energy_above_hull_meV_per_atom": 125, "magnetic_order": "ferromagnetic"}, "notes_on_the_results": {"notes": ["Within 1.5 eV of the Fermi level the density of states, per eV and atom and averaged over about 0.1 eV, is highest (2.43) at −0.85 eV. It stays above half of that from −1.48 to −0.63 eV. Within 1.5 eV of the Fermi level it is lowest (0.000) at the upper end of that range.", "The remaining notes are on the crystal's structure and ground state.", "The electrons with a U may settle in several states, and this is the lowest that a search found in this cell.", "The ground state's Fermi level lies about 0.2 eV below a gap of about 4.0 eV, with 1 hole between them for every 12 atoms.", "The crystal comes out as a metal with its U, which suits insulators: a U favours moments, and an order of charges or orbitals that would open a gap can be missed."]}, "run_times": {"this_property": ["Our DFT code, r²SCAN+U+rVV10 single point with density of states, 2 runs (12 atoms, 144 k-points, 847-point k-mesh for the density of states, spin-polarised): 2.2 to 2.3 min each on 16 vCPUs (Intel Xeon).", "Of these, the runs added for the analysis of the shells (methods run: r²SCAN+U+rVV10) used 37 vCPU-minutes.", "Of these, the runs added for the analysis of the Fermi level (methods run: r²SCAN+U+rVV10) used 36 vCPU-minutes.", "A calculation may also rest on runs that weren't added for it."]}}